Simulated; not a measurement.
{"defect": "Al in place of Zr", "place": "2.7 Å into the amorphous ZrO₂ from interface 1, amorphous ZrO₂ under amorphous Al₂O₃", "stack": "amorphous ZrO₂ on amorphous Al₂O₃", "series": ["Al on the Zr site of amorphous ZrO₂ in a stack of amorphous ZrO₂ on amorphous Al₂O₃, by its depth at interface 1, amorphous ZrO₂ under amorphous Al₂O₃"], "model": "The clean cell has 250 atoms and is 11.0 × 11.0 Å in the plane. It repeats 12 Å of amorphous ZrO₂ and 11 Å of amorphous Al₂O₃, with no vacuum. The periodic stack has 12 Å of amorphous ZrO₂ and 11 Å of amorphous Al₂O₃, with two abrupt interfaces and no hydrogen. Both glasses were melted and quenched together, with walls to keep their cations from mixing, on the learned potential NEP89, and then annealed on the learned potential PET-MAD, while a restraint kept the layers from polarising along the normal. This one was chosen from 8 that r²SCAN relaxed, by their energies, gaps, built-in fields and odd coordinations. It was made with Hf, of which Zr then replaced all. r²SCAN aged it by keeping whichever of 294 local disturbances lowered it, and relaxed its atoms and its period at a fixed area. The glass rearranged a little on that replacement, with atoms moving by up to 1.3 Å. It is one model of many possible local structures.", "method": "Plane-wave PAW DFT in our DFT code, with waves that fade out about a cutoff of 510 eV and end at 561, the one k-point (¼, ¼, ¼) and 0.01 eV of Gaussian smearing. The meta-GGA r²SCAN and the screened hybrid HSE06 each relaxed all the atoms, at a fixed lattice. The learned potential PET-MAD, which knows no charge, relaxed 42 starts near this site and proposed 12 forms. Rough neutral single points, and then the relaxed states' orbitals, suggested which charges could be stable with the Fermi level between about -0.2 and 5.3 eV on HSE06's scale below. No charge past ±4 was tried, nor past ±2 in a cell that differs from the clean one only by an O atom or an added H. r²SCAN relaxed the likeliest forms, and some that were built by rule, with the charge +3, +2, +1, 0 or −1. In each charge that it held, it also relaxed any new form among the lowest two that another learned potential found from those forms and 32 or more distortions. That search had two rounds, whose starts and forms are counted together, repeats included. The second had more and other distortions, and handed up to twice as many forms to r²SCAN. HSE06 relaxed the lowest of them and further starts, with the charge +1, 0 or −1. Each charge's lowest state was then solved again, in every functional, with a free spin and a search for lower electronic states. A charge counts only if it stays at the defect. Its periodic images are removed by this study's own solution of Komsa and Pasquarello's model, with a Gaussian charge and a fitted dipole between layers of calculated permittivity, lined up at the far atoms. As a check, HSE06 relaxed each state again in a cell of twice the area, without that search. A layer's band edges are calculated apart, in the same functional on a k-mesh, and lined up by the potential at its inner atoms. They are the bulk material's, and lack a thin layer's confinement, though a monolayer's are those of the lone sheet. A crystal's have r²SCAN's shift from spin–orbit coupling, which nothing else has, and a glass's lie in the tails of its bands. No energy has vibrations or temperature.", "known_errors": "Against 10 measured levels of dangling bonds at Si and SiC under SiO₂, HSE06 was 0.58 eV off on average (28% of the gap). That failed our check, as it did no better between like cases than predicting no change. On Si its +1/0 levels were on average 0.31 eV too low (28%), and its 0/−1 levels 0.13 eV too high (12%). On SiC those of a C adatom over a second-layer C, which may not be the measured centre, were 2.01 eV too high (62%). Against 46 measured levels of main-group defects in bulk crystals, placed in the middle of such stacks' channels, HSE06 gave a value for 43, and was 0.13 eV off on average (7% of the gap). That missed our marks, but beat predicting no change between like cases. Against 24 measured levels of transition metals placed likewise, HSE06 was 0.18 eV off on average (13% of the gap). That passed our check. Against 9 measured levels in insulators, which are less surely assigned, HSE06 gave a value for 7, and was 0.54 eV off on average (8% of the insulator's calculated gap), mostly too low. That missed our marks, but beat predicting no change between like cases. Against 36 measured valence offsets at insulators, HSE06 was 0.73 eV off on average (36% of their size), mostly too low. That missed our marks, but beat predicting no change between like cases. HSE06's isotropic hyperfine couplings were a median of 22% from 9 measured ones. That missed our marks, but beat predicting no change between like cases. A 4×4 k-mesh moved r²SCAN's formation energies of seven defects by up to 0.03 eV (about 1%) in a stack on Si that is 12 Å wide, and a Si vacancy's by 0.18 eV (about 5%) in one of 11 Å. The search for forms had one round unless the method says two, and it can miss a lower one, above all in a glass. After one round, a harder search put some charge over 0.1 eV lower in r²SCAN in 18 of 70 random defects, by 0.55 eV on average (19% of those formation energies) and up to 1.3. After two, a third round did so in 8 of 50 others, by 0.47 eV on average (23% of those formation energies) and up to 1.0. A state with fewer than two unpaired electrons had our DFT code's light search for lower electronic states, and its standard one lowered none of 180 such states. In 139 defects, VASP's r²SCAN levels on the same structures differed by 0.02 eV on average (0.8% of the first layer's HSE06 gap).", "notes": ["In HSE06 these atoms have left their sites in the clean stack, by up to 1.8 Å: in charge +1, O117. The energies and levels of such a charge include that rearrangement.", "In charge +1 the atoms ended in different forms in HSE06 and r²SCAN, so part of their difference is one of structure.", "In HSE06's charge +1 the stack's own anions have bonded to each other (O53–O117), which takes two holes. A level that makes such a bond may be the stack's own, and the search reaches it beside only some defects.", "A cell of twice the area moves HSE06's energy of charge −1 by +0.22 eV, so the values aren't converged to better than that.", "In the cell of twice the area, the stack rearranged far from the defect in charge +1, so that gives no check."], "conventions": "Edges, levels and orbitals count from each functional's own valence edge of amorphous ZrO₂, where that layer comes nearest to the defect. A formation energy has the Fermi level there, and exchanges atoms with fcc Al and hcp Zr. A solid element has its r²SCAN structure, a dense k-mesh, and no spin unless it's Cr, Mn, Fe, Co or Ni. A hybrid's energy for a metal is a doubtful zero, as the program often warned there of an unstable state, and its search lowered Co and Ni by 0.1 to 0.3 eV an atom. Atoms keep their numbers in the clean stack. The near atoms' places count from the defect's centre, with z across the layers. Each is at its periodic image nearest that, so a bond may cross the cell's edge. An IAO charge is an atom's charge in our DFT code's intrinsic atomic orbitals. A distortion includes any shift of whole layers against each other, which so small a cell can exaggerate.", "the_site_in_the_clean_stack_in_HSE06": {"atoms": [{"atom": "Zr27", "bonds_angstrom": ["O 2.056", "O 2.091", "O 2.097", "O 2.214", "O 2.217", "O 2.356", "O 2.508", "O 2.573"], "iao_charge": 1.65}]}, "band_edges_eV": {"HSE06": {"amorphous ZrO₂": {"valence": 0.0, "conduction": 5.06}, "amorphous Al₂O₃": {"valence": -0.04, "conduction": 5.4}}, "HISS": {"amorphous ZrO₂": {"valence": 0.0, "conduction": 5.85}, "amorphous Al₂O₃": {"valence": -0.11, "conduction": 6.4}}, "TASK": {"amorphous ZrO₂": {"valence": 0.0, "conduction": 4.67}, "amorphous Al₂O₃": {"valence": 0.03, "conduction": 6.15}}, "r²SCAN": {"amorphous ZrO₂": {"valence": 0.0, "conduction": 3.99}, "amorphous Al₂O₃": {"valence": 0.05, "conduction": 4.42}}}, "lowest held charges as the Fermi level rises through the gap of amorphous ZrO₂": {"HSE06": ["+1", "−1"], "HISS": ["+1", "−1"], "TASK": ["+1", "−1"], "r²SCAN": ["+1", "−1"]}, "charge_transition_levels": [{"charges": "+1/0", "eV": {"HSE06": 1.94, "HISS": 2.43, "TASK": 0.86, "r²SCAN": 1.05}, "against amorphous ZrO₂": {"in the gap": ["HSE06", "HISS", "TASK", "r²SCAN"]}, "in_HSE06": {"both_charges_can_be_the_lowest": false, "note": "The two charges differ in their bonds, so the distortion and any relaxation energy include that rebonding, which may have a barrier.", "from the edges of amorphous ZrO₂, eV": {"over_valence": 1.94, "under_conduction": 3.12}, "from the edges of amorphous Al₂O₃, eV": {"over_valence": 1.98, "under_conduction": 3.46}}}, {"charges": "+1/−1", "eV": {"HSE06": 1.56, "HISS": 2.04, "TASK": 0.62, "r²SCAN": 0.79}, "against amorphous ZrO₂": {"in the gap": ["HSE06", "HISS", "TASK", "r²SCAN"]}, "in_HSE06": {"both_charges_can_be_the_lowest": true, "note": "The two charges differ in their bonds, so the distortion and any relaxation energy include that rebonding, which may have a barrier.", "from the edges of amorphous ZrO₂, eV": {"over_valence": 1.56, "under_conduction": 3.5}, "from the edges of amorphous Al₂O₃, eV": {"over_valence": 1.6, "under_conduction": 3.84}}}, {"charges": "0/−1", "eV": {"HSE06": 1.18, "HISS": 1.66, "TASK": 0.38, "r²SCAN": 0.52}, "against amorphous ZrO₂": {"in the gap": ["HSE06", "HISS", "TASK", "r²SCAN"]}, "in_HSE06": {"both_charges_can_be_the_lowest": false, "mass_weighted_distortion_angstrom_root_u": 4.1, "note": "The two charges differ in their bonds, so the distortion and any relaxation energy include that rebonding, which may have a barrier.", "from the edges of amorphous ZrO₂, eV": {"over_valence": 1.18, "under_conduction": 3.88}, "from the edges of amorphous Al₂O₃, eV": {"over_valence": 1.22, "under_conduction": 4.22}, "at the fixed atoms of charge 0": {"vertical_level_eV": 3.15, "relaxation_energy_eV": 1.97}, "at the fixed atoms of charge −1": {"vertical_level_eV": -0.03, "relaxation_energy_eV": 1.21}, "eV in a cell of twice the area": 1.31}}], "U = E(q+1) + E(q−1) − 2E(q), in eV, by q": {"0": {"HSE06": -0.75, "HISS": -0.77, "TASK": -0.48, "r²SCAN": -0.52}}, "charge_states": [{"charge": "+1", "formation_energy_eV": {"HSE06": 2.54, "HISS": 2.3, "r²SCAN": 3.38}, "in_HSE06": {"net_spin_moment_mu_B": 0, "atoms": [{"atom": "Al251", "bonds_angstrom": {"O215": 1.775, "O103": 1.8, "O117": 1.855, "O110": 1.863, "O44": 2.059}, "iao_charge": 1.23}, {"atom": "Zr22", "bonds_angstrom": {"O41": 1.98, "O64": 2.032, "O244": 2.073, "O83": 2.075, "O82": 2.136, "O94": 2.246}, "iao_charge": 1.64, "iao_charge_in_the_clean_stack": 1.67}, {"atom": "O117", "bonds_angstrom": {"O53": 1.434, "Al251": 1.855, "Zr12": 2.204}, "bond_angles_degrees": [68.6, 112.6, 145.1], "iao_charge": -0.46, "iao_charge_in_the_clean_stack": -0.8}, {"atom": "Zr36", "bonds_angstrom": {"O47": 2.048, "O89": 2.056, "O51": 2.068, "O184": 2.11, "O175": 2.124, "O75": 2.256}, "iao_charge": 1.61, "iao_charge_in_the_clean_stack": 1.62}, {"atom": "O237", "bonds_angstrom": {"Zr29": 2.068, "Zr9": 2.243, "Zr14": 2.272}, "bond_angles_degrees": [100.9, 105.0, 138.4], "iao_charge": -0.86, "iao_charge_in_the_clean_stack": -0.89}, {"atom": "O86", "bonds_angstrom": {"Zr25": 2.141, "Zr38": 2.166, "Zr3": 2.346, "Zr37": 2.407}, "bond_angles_degrees": [89.8, 91.7, 92.7, 93.5, 112.6, 153.7], "iao_charge": -0.83, "iao_charge_in_the_clean_stack": -0.86}, {"atom": "Al161", "bonds_angstrom": {"O236": 1.805, "O101": 1.823, "O49": 1.833, "O173": 1.842, "O189": 1.901}, "iao_charge": 1.21, "iao_charge_in_the_clean_stack": 1.18}, {"atom": "Al148", "bonds_angstrom": {"O196": 1.78, "O110": 1.784, "O208": 1.812, "O81": 1.84}, "bond_angles_degrees": [85.9, 86.4, 105.2, 112.1, 137.8, 138.6], "iao_charge": 1.34, "iao_charge_in_the_clean_stack": 1.26}], "new_bonds_angstrom": {"Zr9–O237": 2.24, "Zr12–O117": 2.2, "Zr22–O83": 2.07, "Zr22–O94": 2.25, "Zr33–O53": 2.72, "O44–Al251": 2.06, "O53–O117": 1.43, "O103–Al251": 1.8, "O110–Al251": 1.86, "O117–Al251": 1.85, "O215–Al251": 1.77}, "broken_bonds_angstrom": {"Zr22–O117": 3.47, "Zr36–O237": 3.18, "O86–Al161": 2.69, "O117–Al148": 3.54}, "largest_move_of_a_host_atom_angstrom": {"within 5 Å": 1.84, "beyond": 0.68}, "included_correction_for_periodic_images_eV": 0.0, "near_atoms_angstrom": {"Al251": [-0.66, 0.34, 0.44], "O117": [0.82, -0.76, 0.24], "O215": [-1.31, 0.42, -1.21], "O53": [1.03, -1.17, -1.12], "O103": [0.44, 1.75, 0.66], "O110": [-1.0, -0.4, 2.12], "O44": [-1.97, 1.75, 1.19], "O93": [-0.61, -2.88, 0.38], "Zr8": [2.26, 2.03, -0.36], "Zr12": [1.51, -2.85, 0.12], "O77": [2.08, 1.19, -2.24], "O192": [-3.01, -1.37, 0.17], "O41": [3.32, 0.23, -0.36], "Zr33": [-0.37, -0.68, -3.39], "Zr31": [-2.04, 2.11, -2.11], "Zr15": [-0.69, 3.43, 1.13], "Al148": [-0.17, -0.81, 3.64], "O64": [3.04, -1.89, 1.3], "O82": [3.13, 1.85, 1.53], "Zr22": [3.99, -0.1, 1.47], "O208": [-0.57, 0.87, 4.18], "O196": [1.44, -1.33, 4.19], "O81": [-0.71, -2.53, 4.03], "O244": [3.75, 0.17, 3.52], "O83": [-5.1, 0.22, 0.72], "O89": [-1.06, 3.83, -3.29], "O47": [-1.72, -4.98, -2.03], "O51": [-3.54, 3.43, -2.85], "O94": [5.34, -1.56, 2.52], "Zr9": [5.09, -3.48, -1.78], "Zr14": [-5.34, 3.34, -1.79], "O175": [-2.82, -3.99, -4.57], "Zr36": [-2.63, 5.12, -3.63], "Zr29": [-4.4, -5.47, 0.56], "O237": [-4.91, -5.46, -1.45], "O184": [-1.59, 5.06, -5.46], "Zr37": [0.18, -5.18, -6.18], "O75": [-4.35, 4.93, -5.08], "Zr3": [-3.15, -4.85, -6.47], "O49": [1.07, 3.34, -8.92], "O236": [1.54, -5.3, -7.96], "O86": [-1.42, -5.38, -7.96], "Zr38": [-1.67, -3.54, -9.07], "Zr25": [-2.77, 4.53, -9.22], "O189": [0.37, -4.13, -9.92], "Al161": [0.75, 5.07, -9.46], "O101": [-0.77, 4.38, -10.21], "O173": [1.58, 4.92, -11.09]}}, "higher_forms_without_the_electronic_search": {"r²SCAN": [{"eV_higher": 0.04, "net_spin_moment_mu_B": 0, "new_bonds_angstrom": {"Zr9–O237": 2.25, "Zr12–O117": 2.24, "Zr22–O83": 2.08, "Zr22–O94": 2.25, "Zr33–O53": 2.62, "O44–Al251": 2.03, "O53–O117": 1.47, "O103–Al251": 1.81, "O110–Al251": 1.87, "O117–Al251": 1.86, "O215–Al251": 1.78}, "broken_bonds_angstrom": {"Zr22–O117": 3.45, "Zr36–O237": 3.12, "O86–Al161": 2.63, "O117–Al148": 3.56}}, {"eV_higher": 0.32, "net_spin_moment_mu_B": 0, "new_bonds_angstrom": {"Zr9–O237": 2.25, "Zr22–O83": 2.09, "Zr22–O94": 2.23, "O53–Al251": 1.75, "O103–Al251": 1.76, "O110–O117": 1.5, "O117–Al251": 1.91, "O215–Al251": 1.76}, "broken_bonds_angstrom": {"Zr15–O66": 2.97, "Zr22–O117": 4.16, "Zr36–O237": 3.15, "O86–Al161": 2.67}}, {"eV_higher": 0.39, "net_spin_moment_mu_B": 0, "new_bonds_angstrom": {"Zr8–O215": 2.68, "Zr12–O117": 2.25, "Zr19–O234": 2.44, "Zr22–O83": 2.02, "Zr22–O94": 2.39, "Zr31–O53": 2.33, "Zr36–O52": 2.31, "O53–O215": 1.5, "O53–Al251": 1.94, "O93–Al251": 1.94, "O103–Al251": 1.91, "O110–Al251": 1.91, "O117–Al251": 1.85, "O215–Al251": 2.01}, "broken_bonds_angstrom": {"Zr4–O53": 4.76, "Zr6–O234": 2.96, "Zr7–O52": 3.52, "Zr12–O53": 4.49, "Zr17–O93": 3.23, "Zr20–O194": 2.88, "Zr22–O117": 3.02, "Zr31–O215": 3.17, "Zr36–O184": 3.21, "Zr39–O83": 3.04}}]}}, {"charge": "0", "formation_energy_eV": {"HSE06": 4.48, "HISS": 4.72, "r²SCAN": 4.43}, "in_HSE06": {"net_spin_moment_mu_B": 1, "atoms": [{"atom": "Al251", "bonds_angstrom": {"O53": 1.759, "O103": 1.764, "O215": 1.78, "O117": 1.849}, "bond_angles_degrees": [92.9, 95.6, 101.7, 101.8, 114.0, 150.1], "iao_charge": 1.24}, {"atom": "O117", "bonds_angstrom": {"Al148": 1.828, "Al251": 1.849}, "bond_angles_degrees": [151.3], "iao_charge": -0.59, "iao_charge_in_the_clean_stack": -0.8}, {"atom": "O110", "bonds_angstrom": {"Al148": 1.817, "Al156": 1.854, "Zr39": 2.08}, "bond_angles_degrees": [96.8, 101.6, 148.9], "iao_charge": -0.75, "iao_charge_in_the_clean_stack": -0.85}, {"atom": "Zr15", "bonds_angstrom": {"O44": 2.013, "O179": 2.037, "O50": 2.078, "O103": 2.086, "O221": 2.097, "O226": 2.298}, "iao_charge": 1.64, "iao_charge_in_the_clean_stack": 1.63}, {"atom": "O66", "bonds_angstrom": {"Al158": 1.779, "Zr29": 2.129, "Zr13": 2.17}, "bond_angles_degrees": [104.1, 112.6, 126.7], "iao_charge": -0.86, "iao_charge_in_the_clean_stack": -0.89}, {"atom": "Zr22", "bonds_angstrom": {"O41": 1.987, "O64": 2.035, "O83": 2.048, "O244": 2.065, "O82": 2.168, "O94": 2.239}, "iao_charge": 1.63, "iao_charge_in_the_clean_stack": 1.67}], "new_bonds_angstrom": {"Zr22–O83": 2.05, "Zr22–O94": 2.24, "O53–Al251": 1.76, "O103–Al251": 1.76, "O117–Al251": 1.85, "O215–Al251": 1.78}, "broken_bonds_angstrom": {"Zr15–O66": 3.03, "Zr22–O117": 3.74}, "largest_move_of_a_host_atom_angstrom": {"within 5 Å": 1.2, "beyond": 0.37}, "hirshfeld_spins": {"O117": 0.63, "O110": 0.26}, "hyperfine_couplings_MHz": [{"atom": "O117", "isotope": "O-17", "isotropic": -50.5, "principal_values": [-268.6, 58.3, 58.7]}, {"atom": "O110", "isotope": "O-17", "isotropic": -91.6, "principal_values": [-187.2, -44.1, -43.4]}, {"atom": "Al251", "isotope": "Al-27", "isotropic": -16.4, "principal_values": [-17.4, -17.3, -14.4]}, {"atom": "O74", "isotope": "O-17", "isotropic": -2.8, "principal_values": [-11.5, 1.6, 1.6]}], "localised_orbitals": [{"eV": 2.67, "spin": "down", "filling": 0.0, "share_on_the_near_atoms": 0.88, "largest_shares": {"O117": 0.58, "O110": 0.23}}], "included_correction_for_periodic_images_eV": 0.0, "near_atoms_angstrom": {"Al251": [0.0, 0.0, 0.0], "O53": [1.2, -1.05, -0.73], "O103": [0.58, 1.63, 0.33], "O215": [-1.12, 0.28, -1.36], "O117": [0.33, -0.65, 1.7], "O93": [-0.64, -2.82, 0.35], "O44": [-1.93, 1.89, 1.34], "O110": [-1.63, -0.6, 2.51], "Zr12": [1.49, -2.88, 0.14], "Zr8": [2.45, 2.17, -0.38], "O77": [2.13, 1.26, -2.26], "O41": [3.37, 0.33, -0.35], "O192": [-3.11, -1.42, 0.12], "Zr15": [-0.48, 3.26, 1.08], "Zr33": [-0.46, -0.67, -3.44], "Zr31": [-1.97, 2.08, -2.09], "Al148": [-0.1, -0.8, 3.47], "O179": [-1.14, 3.43, -0.83], "Al156": [-1.94, 1.17, 2.97], "O64": [3.07, -1.87, 1.25], "O82": [3.13, 1.89, 1.57], "O226": [1.44, 4.03, 0.08], "Zr22": [4.01, -0.08, 1.49], "Zr39": [-3.55, -1.26, 2.06], "Zr13": [-4.09, 2.16, 1.22], "O221": [0.53, 3.88, 2.82], "O244": [3.79, 0.18, 3.52], "O83": [-5.16, 0.3, 0.65], "O50": [-0.43, 5.33, 0.92], "O66": [-3.31, 4.11, 1.75], "O94": [5.38, -1.56, 2.47], "Al158": [-3.02, 4.29, 3.5], "Zr29": [-4.38, 5.46, 0.5]}}, "change of HSE06's formation energy in a cell of twice the area, eV": 0.1, "higher_forms_without_the_electronic_search": {"HSE06": [{"eV_higher": 0.28, "net_spin_moment_mu_B": 1, "new_bonds_angstrom": {"Zr12–O117": 2.36, "Zr19–O234": 2.6, "Zr22–O83": 2.03, "Zr22–O94": 2.25, "O53–Al251": 1.82, "O103–Al251": 1.77, "O117–Al251": 1.8, "O215–Al251": 1.81}, "broken_bonds_angstrom": {"Zr6–O234": 2.89, "Zr15–O66": 3.03, "Zr22–O117": 3.48}}], "r²SCAN": [{"eV_higher": 0.2, "net_spin_moment_mu_B": 1, "new_bonds_angstrom": {"Zr12–O117": 2.42, "Zr19–O234": 2.69, "Zr22–O83": 2.04, "Zr22–O94": 2.25, "O53–Al251": 1.82, "O103–Al251": 1.77, "O117–Al251": 1.8, "O215–Al251": 1.81}, "broken_bonds_angstrom": {"Zr22–O117": 3.46}}, {"eV_higher": 0.27, "net_spin_moment_mu_B": 1, "new_bonds_angstrom": {"Zr12–O117": 2.35, "Zr22–O83": 2.08, "Zr22–O94": 2.3, "O53–Al251": 1.81, "O103–Al251": 1.8, "O110–Al251": 1.9, "O215–Al251": 1.8}, "broken_bonds_angstrom": {"Zr22–O117": 2.86}}]}}, {"charge": "−1", "formation_energy_eV": {"HSE06": 5.67, "HISS": 6.38, "r²SCAN": 4.95}, "in_HSE06": {"net_spin_moment_mu_B": 0, "atoms": [{"atom": "Al251", "bonds_angstrom": {"O103": 1.773, "O53": 1.775, "O117": 1.798, "O215": 1.819}, "bond_angles_degrees": [90.9, 94.8, 98.8, 100.6, 118.0, 154.3], "iao_charge": 1.23}, {"atom": "Zr15", "bonds_angstrom": {"O44": 2.011, "O179": 2.037, "O103": 2.074, "O221": 2.094, "O50": 2.097, "O226": 2.326}, "iao_charge": 1.64, "iao_charge_in_the_clean_stack": 1.63}, {"atom": "O66", "bonds_angstrom": {"Al158": 1.778, "Zr29": 2.126, "Zr13": 2.173}, "bond_angles_degrees": [103.7, 112.2, 127.3], "iao_charge": -0.86, "iao_charge_in_the_clean_stack": -0.89}, {"atom": "Zr22", "bonds_angstrom": {"O41": 1.99, "O64": 2.023, "O83": 2.029, "O244": 2.063, "O82": 2.162, "O94": 2.25}, "iao_charge": 1.63, "iao_charge_in_the_clean_stack": 1.67}, {"atom": "O117", "bonds_angstrom": {"Al148": 1.792, "Al251": 1.798, "Zr12": 2.402}, "bond_angles_degrees": [91.0, 128.3, 132.6], "iao_charge": -0.91, "iao_charge_in_the_clean_stack": -0.8}], "new_bonds_angstrom": {"Zr12–O117": 2.4, "Zr22–O83": 2.03, "Zr22–O94": 2.25, "O53–Al251": 1.77, "O103–Al251": 1.77, "O117–Al251": 1.8, "O215–Al251": 1.82}, "broken_bonds_angstrom": {"Zr15–O66": 3.03, "Zr22–O117": 3.5}, "largest_move_of_a_host_atom_angstrom": {"within 5 Å": 1.18, "beyond": 0.5}, "included_correction_for_periodic_images_eV": 0.05, "near_atoms_angstrom": {"Al251": [0.04, -0.05, 0.04], "O103": [0.57, 1.61, 0.36], "O215": [-1.13, 0.29, -1.31], "O53": [1.11, -1.08, -0.93], "O117": [0.59, -0.86, 1.55], "O93": [-0.71, -2.84, 0.39], "O44": [-1.95, 1.87, 1.37], "Zr12": [1.43, -2.72, 0.29], "O110": [-1.72, -0.64, 2.63], "Zr8": [2.42, 2.16, -0.39], "O41": [3.24, 0.29, -0.33], "Al148": [-0.04, -0.85, 3.23], "O77": [2.14, 1.26, -2.3], "Zr15": [-0.49, 3.23, 1.12], "Zr33": [-0.42, -0.68, -3.36], "O192": [-3.18, -1.42, 0.13], "Zr31": [-1.95, 2.07, -2.06], "O179": [-1.16, 3.42, -0.8], "O64": [3.12, -1.86, 1.23], "O82": [3.14, 1.93, 1.54], "Zr22": [3.99, -0.05, 1.48], "O226": [1.43, 4.02, 0.06], "Zr13": [-4.1, 2.16, 1.23], "O221": [0.54, 3.89, 2.82], "O244": [3.78, 0.21, 3.52], "O83": [-5.25, 0.38, 0.58], "O50": [-0.44, 5.32, 0.91], "O66": [-3.32, 4.11, 1.76], "O94": [5.38, -1.53, 2.46], "Al158": [-3.04, 4.27, 3.51], "Zr29": [-4.4, 5.44, 0.5]}}, "change of HSE06's formation energy in a cell of twice the area, eV": 0.22, "higher_forms_without_the_electronic_search": {"r²SCAN": [{"eV_higher": 0.37, "net_spin_moment_mu_B": 0, "new_bonds_angstrom": {"O53–Al251": 1.79, "O103–Al251": 1.77, "O117–Al251": 1.91, "O215–Al251": 1.8}}, {"eV_higher": 0.43, "net_spin_moment_mu_B": 0, "new_bonds_angstrom": {"Zr22–O94": 2.77, "O53–Al251": 1.87, "O103–Al251": 1.82, "O110–Al251": 1.98, "O117–Al251": 2.08, "O215–Al251": 1.91}}]}}], "to_add_to_HSE06's_formation_energies_eV": {"with Zr from amorphous ZrO₂ that is in equilibrium with the element O": -10.32, "with Al from amorphous Al₂O₃ that is in equilibrium with the element O": 7.49}, "charges_tried_and_not_held": {"r²SCAN": {"+3": "a hole lay in the stack's own filled states, wholly or in part"}}, "agreement_of_the_functionals": {"formation_energies_of_one_sign": "3 of 3"}, "run_times": ["r²SCAN relaxation in our DFT code, 21 runs (250 atoms): 46 to 2,061 s each on 16 vCPUs (AMD EPYC, AMD EPYC 9755, Intel Xeon, Intel Xeon 6975P-C, Intel Xeon Platinum 8375C).", "search of the defect's forms with the learned potential PET-MAD, 2 runs (250 atoms): 288 to 354 s each on 16 vCPUs (AMD EPYC).", "r²SCAN single point with a search for lower states in our DFT code, 4 runs (250 atoms): 138 to 357 s each on 16 vCPUs (AMD EPYC, Intel Xeon).", "r²SCAN rough single points on the proposed forms in our DFT code, 2 runs (250 atoms): 87 to 140 s each on 16 vCPUs (Intel Xeon, Intel Xeon 6975P-C).", "relaxations with a learned potential, and not DFT, 6 runs (250 atoms): 8 to 14 s each on one shared H100.", "HSE06 relaxation in our DFT code, 6 runs (250 atoms): 344 to 1,954 s each on 16 vCPUs (AMD EPYC, Intel Xeon).", "HSE06 single point with a search for lower states in our DFT code (250 atoms): 613 s on 32 vCPUs (AMD EPYC).", "HSE06 single point with a search for lower states in our DFT code, 5 runs (250 atoms): 38 to 156 s each on one H100.", "HISS single point with a search for lower states in our DFT code, 3 runs (250 atoms): 55 to 62 s each on one H100.", "HISS single point with a search for lower states in our DFT code (250 atoms): 638 s on 32 vCPUs (AMD EPYC).", "TASK single point with a search for lower states in our DFT code, 3 runs (250 atoms): 17 to 19 s each on one H100.", "TASK single point with a search for lower states in our DFT code (250 atoms): 159 s on 16 vCPUs (AMD EPYC).", "r²SCAN relaxation in our DFT code (250 atoms): 19 s on one H100.", "HSE06 relaxation in our DFT code, 4 runs (500 atoms): 23 to 93 s each on one H100."]}